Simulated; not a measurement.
{"formula": "MoPd2Si3", "space_group": "Pmc2_1", "property": "Bader charges", "method": {"name": "r²SCAN, with Bader's analysis of the density", "program": "our DFT code", "known_error": "In our tests on over 100 crystals, our DFT code's and VASP's mean charges of an element differed by 0.01 e in the median, and by about 0.3 e at most, in perchlorates, where our DFT code's match a calculation with all the electrons."}, "notes": ["Sites are numbered by element in the order of the structure's list, and are given only where an element's atoms differ by 0.05 e or more.", "A Bader charge is not an oxidation state: in a salt it's usually smaller, and in an alloy it also counts how the atoms share the space.", "Our own script averages the atoms' charges, and gives any maximum of the density on a bond between two like atoms of a non-metal or metalloid to those atoms.", "Electrons between the atoms, as in an electride, count as an atom's unless the density has a maximum there."], "structure": {"cell": {"a": 3.423, "b": 9.241, "c": 5.523}, "sites": [["Mo", "2a", 0, 0.1058, 0], ["Pd", "2a", 0, 0.2133, 0.4993], ["Pd", "2b", 0.5, 0.4652, 0.488], ["Si", "2a", 0, 0.3729, 0.1563], ["Si", "2b", 0.5, 0.0608, 0.3218], ["Si", "2b", 0.5, 0.2814, 0.8183]], "relaxed_in": "r²SCAN", "starting_structure": "a calculated one from the Alexandria database"}, "values": {"mean_charges_e": {"Mo": 0.28, "Pd": -0.67, "Si": 0.35}, "charges_of_unlike_sites_e": {"Pd1": -0.73, "Pd2": -0.61, "Si1": 0.51, "Si2": 0.22, "Si3": 0.33}, "mean_basin_volumes_Å3": {"Mo": 14.9, "Pd": 16.9, "Si": 12.9}}, "ground_state": {"method": "r²SCAN", "program": "our DFT code", "energy_above_hull_meV_per_atom": 76, "magnetic_order": "none"}, "run_times": {"this_property": ["Our DFT code, r²SCAN single point with Bader charges (12 atoms, 504 k-points): 2.0 min on 4 vCPUs (Intel Xeon)."]}}